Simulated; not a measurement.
{"formula": "C8H9NO6", "space_group": "Pc", "property": "band gap", "method": {"name": "HSE06, without phonons or spin–orbit coupling, but for the values that name the coupling", "program": "dft", "known_error": "In our tests on crystals of molecules or rare-gas atoms, HSE06's gap was 2 to 4.6 eV narrower than our G₀W₀'s and 3.8 narrower than one measured band gap, though 0.3 above one edge of absorption."}, "notes": ["Coordinates of k are in the reciprocal axes of the conventional cell."], "structure": {"cell": {"a": 5.689, "b": 5.157, "c": 15.403, "beta": 95.73}, "sites": [["C", "2a", 0, 0.0064, 0], ["C", "2a", 0.0631, 0.2896, 0.3847], ["C", "2a", 0.1311, 0.065, 0.4319], ["C", "2a", 0.2485, 0.373, 0.6751], ["C", "2a", 0.4978, 0.3075, 0.7149], ["C", "2a", 0.5329, 0.012, 0.7162], ["C", "2a", 0.7439, 0.3515, 0.473], ["C", "2a", 0.8704, 0.4315, 0.4059], ["H", "2a", 0.0435, 0.1743, 0.0409], ["H", "2a", 0.1629, 0.3518, 0.3323], ["H", "2a", 0.3794, 0.0142, 0.8609], ["H", "2a", 0.5101, 0.3777, 0.7823], ["H", "2a", 0.592, 0.4513, 0.494], ["H", "2a", 0.6394, 0.3852, 0.1613], ["H", "2a", 0.7225, 0.077, 0.5691], ["H", "2a", 0.8204, 0.3926, 0.8705], ["H", "2a", 0.9235, 0.3451, 0.6979], ["O", "2a", 0.087, 0.2889, 0.7241], ["O", "2a", 0.2098, 0.4908, 0.607], ["O", "2a", 0.3144, 0.0809, 0.9156], ["O", "2a", 0.4716, 0.1142, 0.2793], ["O", "2a", 0.621, 0.0851, 0.1516], ["O", "2a", 0.6665, 0.4211, 0.6668], ["N", "2a", 0.8138, 0.1365, 0.5169]], "relaxed_in": "r²SCAN+rVV10", "starting_structure": "a measured one from the Crystallography Open Database"}, "values": {"band_gap_eV": 4.06, "gap_type": "direct", "valence_top_at": "zone-boundary point k = (0, 0.5, 0)", "conduction_bottom_at": "zone-boundary point k = (0, 0.5, 0)", "least_direct_gap_eV": 4.06, "band_gap_with_spin_orbit_eV": 4.06}, "ground_state": {"method": "r²SCAN+rVV10", "program": "dft", "energy_above_hull_meV_per_atom": 186, "band_gap_eV": 3.22, "magnetic_order": "none"}, "notes_on_the_results": {"notes": ["Spin–orbit coupling doesn't change the gap in r²SCAN on this structure, and so is taken not to change HSE06's.", "The remaining notes are on the crystal's structure and ground state.", "Its volume ends 8% smaller than in the measured structure from which it began. The calculation leaves out thermal and zero-point expansion."]}, "run_times": {"this_property": ["HSE06 single point with band energies (48 atoms, 12 k-points, bands at 6 k-points): 28 s on 16 vCPUs (Intel Xeon).", "r²SCAN single point, 2 runs (48 atoms): 11 s (105 k-points) and 13 s (24 k-points) on 16 vCPUs.", "r²SCAN single point with band energies, 2 runs (48 atoms, 24 k-points): 27 s (bands at 23 k-points) and 48 s (bands at 76 k-points) on 16 vCPUs (Intel Xeon).", "r²SCAN+SOC single point with band energies (48 atoms, 24 k-points, with a search for the band edges over many further k-points): 2.8 min on 16 vCPUs (Intel Xeon).", "Together these used 78 vCPU-minutes.", "Of these, the runs added for a study of the band edges with spin–orbit coupling (methods run: r²SCAN, r²SCAN+SOC) used 71 vCPU-minutes.", "A calculation may also rest on runs that weren't added for it."]}}